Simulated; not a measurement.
{"formula": "RbNaFe2Cl6", "space_group": "C2/c", "property": "Bader charges", "method": {"name": "r²SCAN+U+rVV10 (U = 2.5 eV on Fe), with Bader's analysis of the density", "program": "our DFT code", "known_error": "In our tests on over 100 crystals, our DFT code's and VASP's mean charges of an element differed by 0.01 e in the median, and by about 0.3 e at most, in perchlorates, where our DFT code's match a calculation with all the electrons."}, "notes": ["A Bader charge is not an oxidation state: in a salt it's usually smaller, and in an alloy it also counts how the atoms share the space.", "Our own script averages the atoms' charges, and gives any maximum of the density on a bond between two like atoms of a non-metal or metalloid to those atoms.", "The remaining notes are on the crystal's structure and ground state.", "In our tests on five chlorides and bromides, the gap in r²SCAN with a U was up to 1.5 eV too narrow.", "r²SCAN+U+rVV10 can choose the wrong magnetic order, or give one to a crystal that really has none."], "values": {"mean_charges_e": {"Rb": 0.87, "Na": 0.88, "Fe": 1.33, "Cl": -0.74}, "mean_basin_volumes_Å3": {"Rb": 27.0, "Na": 9.2, "Fe": 13.7, "Cl": 33.9}}, "structure": {"cell": {"a": 13.426, "b": 11.569, "c": 7.102, "beta": 103.19}, "sites": [["Rb", "4e", 0, 0.1765, 0.25], ["Na", "4e", 0, 0.5943, 0.25], ["Fe", "8f", 0.2218, 0.1001, 0.7497], ["Cl", "8f", 0.1066, 0.412, 0.13], ["Cl", "8f", 0.144, 0.0344, 0.0045], ["Cl", "8f", 0.1511, 0.2739, 0.6477]], "relaxed_in": "r²SCAN+U+rVV10 (U = 2.5 eV on Fe)", "starting_structure": "a calculated one from the Alexandria database"}, "ground_state": {"method": "r²SCAN+U+rVV10", "program": "our DFT code", "energy_above_hull_meV_per_atom": 55, "magnetic_order": "antiferromagnetic"}, "run_times": {"this_property": ["Our DFT code, r²SCAN+U+rVV10 single point with Bader charges (20 atoms, 90 k-points, spin-polarised): 89 s on 16 vCPUs (Intel Xeon)."]}}